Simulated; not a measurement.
{"formula": "CdO", "space_group": "Fm-3m", "property": "relaxed structure and ground state", "method": {"name": "BLYP", "program": "dft", "in_general": "The crystal is relaxed with density functional theory in a plane-wave PAW code, using BLYP, a GGA functional, with spin. DFT starts from a learned potential's guess (PET-MAD or PET-OMat) where that lies near the starting structure, and from the starting structure too where the guess goes far. A few collinear magnetic orders are tried wherever a moment survives, and the relaxation keeps the starting symmetry unless such an order lowers it. All this is at 0 K, for perfectly ordered crystals, without zero-point energy, spin–orbit coupling, a Hubbard U or long-range dispersion forces."}, "values": {"volume_Å3_per_atom": 14.11, "density_g_per_cm3": 7.56, "formation_energy_eV_per_atom": -1.028, "band_gap_eV": 0.0, "magnetic_order": "none"}, "structure": {"cell": {"a": 4.833}, "sites": [["Cd", "4a", 0, 0, 0], ["O", "4b", 0.5, 0.5, 0.5]], "relaxed_in": "BLYP", "starting_structure": "a measured one from the Crystallography Open Database", "before_relaxation": {"space_group": "Fm-3m", "cell": {"a": 4.696}, "sites": [["Cd", "4a", 0, 0, 0], ["O", "4b", 0.5, 0.5, 0.5]]}}, "measured": ["Measured at an unlisted temperature: a = 4.696 Å (Zhang, Physics and Chemistry of Minerals, 1999; COD 9006671). The relaxed volume is 9.0% larger."], "notes_on_the_results": {"notes": ["Relaxed CdO: space group Fm-3m, 2 atoms in the primitive cell, 14.11 Å³ per atom, 7.56 g/cm³", "Neighbours: Cd has 6 O at 2.42 Å [CdO₆ octahedron]. O has 6 Cd at 2.42 Å. The shortest Cd–Cd distance is 3.42 Å.", "Formation energy: −1.028 eV per atom, from hcp Cd (space group P6_3/mmc) and O₂ molecules.", "Magnetism: no moments. No lower state came from starting with parallel spins.", "Band gap (BLYP): none, as the valence and conduction bands overlap, by at least 0.45 eV. The density of states at the Fermi level, averaged over about 0.1 eV, is 0.05 per eV per atom."]}, "run_times": {"this_calculation": ["BLYP single point, 4 runs (2 atoms): from 2 s (9×9×9 k-mesh, light settings) to 4 s (9×9×9 k-mesh, spin-polarised, light settings) on 4 vCPUs (Intel Xeon), summing to 13 s.", "BLYP relaxation, 2 runs (2 atoms): 8 s (19×19×19 k-mesh, 3 steps) and 20 s (15×15×15 k-mesh, 7 steps) on 4 vCPUs (Intel Xeon).", "BLYP single point with band energies, 3 runs (2 atoms, 12×12×12 k-mesh): from 4 s (bands at 232 k-points) to 6 s (bands at 756 k-points) on 4 vCPUs (Intel Xeon), summing to 14 s.", "Together these used 3.7 vCPU-minutes."]}}